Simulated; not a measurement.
{"formula": "MnVP2O7", "space_group": "C2", "property": "magnetic ground state among collinear orders", "method": {"name": "r²SCAN+U (U = 1.7 eV on Mn and 1 eV on V)", "program": "dft", "known_error": "On oxides and halides with a U in our tests, it told rightly whether a magnet has a net moment or is an antiferromagnet in 158 of 184, missed measured ordered moments by 0.3 μB on average, and gave an order to 10 of 11 that really have none. Its competing phases and elements may have used one too. Put on one zero, their energies agreed within 0.13 meV per atom in nine of ten, but about one magnetic run in fifty ended in another state."}, "notes": ["The moments are spins alone, and a site's is that within a sphere whose radius is about 0.4 of its atom's shortest bond.", "In our tests on oxides, the gap in r²SCAN with a U missed measured ones by 0.5 eV on average, and was about as often too wide as too narrow."], "caution": "Some of these results are doubtful; see the notes after them.", "structure": {"cell": {"a": 6.604, "b": 8.52, "c": 4.541, "beta": 102.13}, "sites": [["Mn", "2a", 0, 0, 0], ["V", "2a", 0, 0.6241, 0], ["P", "4c", 0.2158, 0.3021, 0.4094], ["O", "2b", 0, 0.2725, 0.5], ["O", "4c", 0.1293, 0.8094, 0.2908], ["O", "4c", 0.2122, 0.4533, 0.2332], ["O", "4c", 0.2392, 0.1567, 0.2213]], "relaxed_in": "r²SCAN+U (U = 1.7 eV on Mn and 1 eV on V)", "starting_structure": "a calculated one from the Open Quantum Materials Database"}, "values": {"magnetic_order": "ferrimagnetic", "kind_of_order_is_decided_in_this_method": false, "net_moment_μB_per_formula_unit": 2.0, "magnetisation_T": 0.19, "site_moments_μB": {"Mn": 4.27, "V": -2.27}, "list_of_orders": [{"order": "spins opposed in all of the Mn–V pairs at 3.24 Å, all at 3.47 Å and all of the Mn–Mn pairs at 4.52 Å", "energy_meV_per_magnetic_atom": -9.2}, {"order": "the ground state's order (spins opposed in all of the Mn–V pairs at 3.24 Å, all at 3.47 Å and none of the Mn–Mn pairs at 4.52 Å)", "energy_meV_per_magnetic_atom": -9.1}, {"order": "spins opposed in all of the Mn–V pairs at 3.24 Å, half at 3.47 Å and none of the Mn–Mn pairs at 4.52 Å", "energy_meV_per_magnetic_atom": -8.2}, {"order": "parallel spins", "energy_meV_per_magnetic_atom": 0}]}, "ground_state": {"method": "r²SCAN+U", "program": "dft", "energy_above_hull_meV_per_atom": 8}, "notes_on_the_results": {"notes": ["By their coarse meshes of k-points, the list's energies can be several meV off.", "The magnetic order is undecided, since the lowest states are too close to rank with confidence. One of them has opposed spins and no net moment, and the values are for another. Spins are opposed in all of the Mn–V pairs at 3.20 Å and in all at 3.47 Å.", "No state is clearly lower than this one, of those found from 12 collinear starts. The list's distances and energies, per Mn or V atom, are from rougher runs with fewer k-points, on the structure relaxed from parallel spins. With the two compared states relaxed and with the full k-points, this state lies 10.3 meV per Mn or V atom below parallel spins. The gap depends on the order: in r²SCAN+U and on the same k-points, another state, with opposed spins and no net moment, has a gap that is 0.16 eV wider. The list leaves out further states, from −8.2 up."]}}